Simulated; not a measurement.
{"formula": "C15H13Br2MnN3", "space_group": "P-1", "property": "refractive index and optical absorption", "method": {"name": "r²SCAN+rVV10 by independent particles, moved to HSE06's gap, without excitons, local fields, phonons or spin–orbit coupling", "program": "dft", "known_error": "We have no test on magnets, and in our tests on 54 other crystals with direct gaps over 1.2 eV, it missed the refractive index measured below the gap by 3% on average."}, "notes": ["In a magnet one shift for all transitions is crude, and those within an ion's own shell, which colour many such crystals, are missing.", "The onsets share the error of HSE06's gap. We have no test on such magnets, and in our tests on 44 magnetic insulators of 3d metals HSE06 missed the measured gap by 0.7 eV on average.", "Coordinates of k are in the reciprocal axes of the conventional cell.", "The remaining notes are on the crystal's structure and ground state.", "Without a U, the gap in r²SCAN+rVV10 of a compound with moments on an open d shell can be several times too narrow.", "r²SCAN+rVV10 can choose the wrong magnetic order, or give one to a crystal that really has none."], "caution": "Some of these results are doubtful; see the notes after them.", "structure": {"cell": {"a": 8.802, "b": 9.824, "c": 9.744, "alpha": 103.35, "beta": 109.67, "gamma": 97.33}, "sites": [["N", "2i", 0.0209, 0.0049, 0.2181], ["N", "2i", 0.0211, 0.2905, 0.2805], ["N", "2i", 0.329, 0.2579, 0.4554], ["H", "2i", 0.0131, 0.0992, 0.7853], ["H", "2i", 0.0179, 0.6194, 0.6814], ["H", "2i", 0.0364, 0.406, 0.0605], ["H", "2i", 0.124, 0.0148, 0.1921], ["H", "2i", 0.2456, 0.1637, 0.0258], ["H", "2i", 0.2441, 0.6467, 0.905], ["H", "2i", 0.259, 0.7075, 0.3876], ["H", "2i", 0.2865, 0.4918, 0.0155], ["H", "2i", 0.267, 0.5931, 0.5923], ["H", "2i", 0.4782, 0.0796, 0.1862], ["H", "2i", 0.436, 0.5193, 0.8122], ["H", "2i", 0.48, 0.822, 0.1254], ["H", "2i", 0.4752, 0.1947, 0.6307], ["Mn", "2i", 0.0874, 0.1617, 0.4597], ["C", "2i", 0.1107, 0.9525, 0.8838], ["C", "2i", 0.1121, 0.8066, 0.8508], ["C", "2i", 0.1564, 0.3979, 0.1342], ["C", "2i", 0.1666, 0.3374, 0.2502], ["C", "2i", 0.2434, 0.0501, 0.0045], ["C", "2i", 0.2444, 0.76, 0.9375], ["C", "2i", 0.2992, 0.4477, 0.1096], ["C", "2i", 0.3218, 0.3227, 0.3447], ["C", "2i", 0.3741, 0.003, 0.0934], ["C", "2i", 0.375, 0.8577, 0.0596], ["C", "2i", 0.3751, 0.6977, 0.4659], ["C", "2i", 0.3796, 0.6353, 0.5788], ["C", "2i", 0.4521, 0.4385, 0.2022], ["C", "2i", 0.4668, 0.3759, 0.3213], ["C", "2i", 0.4756, 0.2488, 0.5455], ["Br", "2i", 0.0894, 0.3675, 0.6839], ["Br", "2i", 0.2197, 0.9787, 0.5897]], "relaxed_in": "r²SCAN+rVV10", "starting_structure": "a measured one from the Crystallography Open Database"}, "values": {"refractive_index_at_long_wavelengths": 1.82, "electronic_permittivity": 3.31, "refractive_index_at_589_nm": 1.87, "refractive_index_at_589_nm_by_polarisation": {"at 49° from c": 1.72, "at 48° from b": 1.85, "at 55° from a": 2.02}, "birefringence_at_long_wavelengths": 0.273, "birefringence_at_589_nm": 0.308, "abbe_number": 21, "onset_of_direct_absorption_at_1_per_μm_eV": 3.22, "onset_above_band_gap_eV": 0.16, "onset_of_direct_absorption_at_10_per_μm_eV": 4.35, "direct_absorption_at_589_nm_per_μm": 0, "efficiency_of_an_ideal_solar_cell_0.5_μm_thick_by_direct_absorption_percent": 1.2}, "ground_state": {"method": "r²SCAN+rVV10", "program": "dft", "energy_above_hull_meV_per_atom": 176, "magnetic_order": "antiferromagnetic"}, "notes_on_the_results": {"notes": ["Every transition is moved up by 1.30 eV, which makes the least direct gap 3.09 eV, as in HSE06. The band gap in HSE06 is 3.06 eV, and without phonons nothing is absorbed between the two.", "The transition across r²SCAN+rVV10's least direct gap, at the zone-boundary point k = (0, 0, 0.5), is forbidden or nearly so: its Kane energy 2|p|²/m is under 0.01 eV. The first transition at that point whose mean Kane energy is 1 eV or more lies 2.21 eV higher.", "Some polarisation reaches 1 per μm at 3.09 eV, but from 3.45 to 4.09 eV none does, and only at 4.21 eV do they all. The first polarisation lies at 28° from c and the last at 37° from c, 11° apart. In between, the strongest absorption falls back to 0.00 per μm, at 3.60 eV.", "Up to 10 eV, the mean ε₂, smoothed by 0.1 eV, has peaks of 3.9 at 5.6 eV, 3.6 at 6.6 eV and 2.0 at 8.9 eV.", "Sunlight (AM1.5G) offers 1.5 mA/cm² above the band gap of 3.06 eV, of which a film 500 nm thick on a mirror, with no reflection at its front, absorbs 0.5. With only the radiative loss of a perfect absorber with that gap, a film's efficiency would be 1.2%.", "A weaker band lies below the main absorption, and the onset at 1 per μm may be either's."]}, "run_times": {"this_property": ["HSE06 single point with band energies (68 atoms, 8 k-points, bands at 5 k-points, spin-polarised): 2.6 min on 32 vCPUs (Intel Xeon).", "r²SCAN+rVV10 single point with independent-particle optics (68 atoms, 60 k-points, 302 bands, k·p interpolation between the k-points, spin-polarised): 4.2 min on 16 vCPUs (AMD EPYC).", "r²SCAN+rVV10 single point with independent-particle optics (68 atoms, 60 k-points, 1 k-point for the optics, 100 empty bands, spin-polarised): 7.7 min on 16 vCPUs (Intel Xeon).", "Together these used 4.6 vCPU-hours."]}}